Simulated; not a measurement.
{"formula": "Ag3Sb3O6(PO4)2", "space_group": "P2_1/c", "property": "relaxed structure and formation energy", "method": {"name": "r²SCAN", "program": "dft", "known_error": "On oxides and halides in our tests, it missed measured formation enthalpies by 0.07 eV per atom and volumes by 1% on average. Its competing phases and elements may have used any of our builds. Put on one zero, their energies agreed within 0.13 meV per atom in nine of ten, but about one magnetic run in fifty ended in another state."}, "notes": ["A learned potential took the relaxation's first steps, and DFT finished it. No distortion of lower symmetry was looked for, except any that an order of spins or orbitals brings, so the crystal may be unstable against one.", "The values with spin–orbit coupling rest on a further run, with no atom moved. All the others leave it out.", "The hull is built from a list of measured and predicted phases of these elements, in the same method. Most of those were relaxed by a learned potential and then loosely by DFT, which in a few left the potential's cell as it was.", "In our tests the cohesive energies of 22 transition metals missed by 0.4 eV per atom on average, and a compound carries its elements' errors in proportion.", "A label such as Ag1 counts that element's sites, in the structure's order.", "The formation energy is relative to fcc Ag, rhombohedral Sb, black P (measured enthalpies usually start from red P or else from white P, which lies higher) and O₂ molecules.", "Our list of phases has no other structure of this formula, so none was compared.", "r²SCAN puts Cu's and Ag's filled d levels too high, so such a compound's gap is typically 0.8 to 1.5 eV too narrow, and can close."], "structure": {"cell": {"a": 6.328, "b": 7.31, "c": 12.485, "beta": 108.57}, "sites": [["Ag", "2a", 0, 0, 0], ["Ag", "4e", 0.4526, 0.2016, 0.0584], ["Sb", "2c", 0, 0, 0.5], ["Sb", "4e", 0.0248, 0.2361, 0.2531], ["P", "4e", 0.418, 0.7249, 0.1668], ["O", "4e", 0.0371, 0.705, 0.9063], ["O", "4e", 0.072, 0.0104, 0.8021], ["O", "4e", 0.1182, 0.1759, 0.416], ["O", "4e", 0.2995, 0.7305, 0.7558], ["O", "4e", 0.3163, 0.5436, 0.1048], ["O", "4e", 0.3403, 0.1821, 0.26], ["O", "4e", 0.3986, 0.6201, 0.5854]], "relaxed_in": "r²SCAN", "before_relaxation": {"source": "a guess, made by putting other elements into another crystal's structure, and relaxing or resizing it with learned potentials", "space_group": "P2_1/c", "cell": {"a": 6.355, "b": 7.337, "c": 12.561, "beta": 108.49}, "sites": [["Ag", "2a", 0, 0, 0], ["Ag", "4e", 0.4577, 0.2004, 0.0598], ["Sb", "2c", 0, 0, 0.5], ["Sb", "4e", 0.0254, 0.2374, 0.2542], ["P", "4e", 0.4175, 0.7242, 0.1655], ["O", "4e", 0.0346, 0.7031, 0.9047], ["O", "4e", 0.0702, 0.0089, 0.8028], ["O", "4e", 0.1164, 0.1783, 0.4168], ["O", "4e", 0.2998, 0.7329, 0.7545], ["O", "4e", 0.3174, 0.5437, 0.1029], ["O", "4e", 0.3415, 0.1826, 0.2621], ["O", "4e", 0.3955, 0.6209, 0.5843]]}}, "values": {"formation_energy_eV_per_atom": -1.547, "energy_above_hull_meV_per_atom": 0, "cohesive_energy_eV_per_atom": 4.4, "band_gap_eV": 1.19, "gap_is_direct": false, "least_direct_gap_eV": 1.21, "density_g_per_cm3": 5.91, "volume_Å3_per_atom": 12.44, "magnetic_order": "none", "formation_energy_with_spin_orbit_eV_per_atom": -1.539, "band_gap_with_spin_orbit_eV": 1.15, "least_direct_gap_with_spin_orbit_eV": 1.15, "dimensions_of_bonding": 3, "is_polar": false, "nearest_neighbours_Å": {"P–O": 1.5, "Sb–O": 1.94, "Ag–O": 2.35}, "neighbours": {"Ag1": "8 O at 2.50 to 2.79 Å and 2 Ag at 3.09 Å [distorted AgO₈ hexagonal bipyramid]", "Ag2": "6 O (4 at 2.35 to 2.46 and 2 at 2.77 to 2.83 Å) and 1 Ag at 3.09 Å [1 more O at 3.19 Å]", "Sb1 and Sb2": "6 O at 1.94 to 2.04 Å [SbO₆ octahedron, angles 84 to 97°]", "P": "4 O at 1.50 to 1.57 Å", "O1 and O2": "2 Sb at 1.94 to 1.96 Å (139 to 140° apart) and 1 Ag at 2.50 to 2.65 Å", "O3": "2 Sb at 1.95 and 1.98 Å (131° apart) and 2 Ag at 2.46 and 2.79 Å", "O4": "1 P at 1.56 Å, 1 Sb at 2.03 Å (P–O–Sb 130°) and 1 Ag at 2.40 Å", "O5 and O6": "1 P at 1.54 to 1.57 Å, 1 Sb at 2.01 to 2.04 Å (P–O–Sb 128 to 140°) and 1 Ag at 2.77 to 2.83 Å", "O7": "1 P at 1.50 Å and 3 Ag (1 at 2.35, 1 at 2.42 and 1 at 2.56 Å)"}, "shortest_distances_of_other_pairs_Å": {"Ag–Sb": 3.49, "Sb–Sb": 3.58}, "lowest_mixture_of_other_formulas": [{"formula": "SbO(PO4)", "space_group": "C2/c", "share_of_atoms": 0.477, "formation_energy_eV_per_atom": -1.939, "structure_is_from": "the Materials Project"}, {"formula": "AgSbO3", "space_group": "Fd-3m", "share_of_atoms": 0.341, "formation_energy_eV_per_atom": -1.151, "structure_is_from": "the Materials Project"}, {"formula": "Ag3PO4", "space_group": "C2/c", "share_of_atoms": 0.182, "formation_energy_eV_per_atom": -1.234, "structure_is_by_analogy": true}], "energy_above_that_mixture_meV_per_atom": -5}, "notes_on_the_results": {"notes": ["Through its 8 O, Ag1 shares edges with 2 Ag and 6 Sb, and corners with 2 Ag and 2 P. Through its 6 O, Ag2 shares edges with 2 Ag, 1 Sb and 1 P, and corners with 1 Ag (Ag–O–Ag 110°), 3 Sb and 3 P. Through its 6 O, Sb1 shares edges with 4 Ag, and corners with 4 Sb (Sb–O–Sb 131 to 139°) and 2 P. Through its 6 O, Sb2 shares edges with 2 Ag, and corners with 3 Ag, 4 Sb (Sb–O–Sb 131 to 140°) and 2 P. Through its 4 O, P shares an edge with 1 Ag, and corners with 4 Ag and 3 Sb.", "The Ag₃PO₄ in the mixture lies 12 meV per atom below a measured form, which is in space group P-43n (COD 1007043).", "The relaxed crystal is itself among the listed phases, one built by analogy with a form of Na₃Sb₃P₂O₁₄.", "No lower state came from starting with parallel or opposed spins.", "The band gap is indirect, from a point near k = (0.5, 0.35, −0.03) to Γ. The least direct gap lies at Γ. Here k is in the reciprocal axes of the conventional cell."]}, "run_times": {"relaxation_and_ground_state": ["The learned potential PET-MAD, first guess at the structure, which DFT may not use (44 atoms): 18 s on 4 vCPUs (AMD EPYC).", "r²SCAN single point, 3 runs (44 atoms): from 15 s (12 k-points, spin-polarised, light settings) to 19 s (72 k-points) on 16 vCPUs (AMD EPYC), summing to 53 s.", "r²SCAN single point, 2 runs (44 atoms, 12 k-points): 13 s (light settings) and 25 s on 4 vCPUs (AMD EPYC).", "r²SCAN relaxation (44 atoms, 24 k-points, 8 steps): 22 s on 16 vCPUs (AMD EPYC).", "r²SCAN single point with band energies, 3 runs (44 atoms, 24 k-points): from 12 s (bands at 15 k-points) to 31 s (bands at 75 k-points) on 16 vCPUs (AMD EPYC), summing to 59 s.", "r²SCAN+SOC single point with band energies (44 atoms, 12 k-points, bands at 12 k-points): 35 s on 16 vCPUs (AMD EPYC).", "Together these used 49 vCPU-minutes."]}}